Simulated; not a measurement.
{"material": "amorphous SiO₂/largely crystalline HfO₂ with an oxide layer of 75% W and 25% Lu", "family": "dipole layers between amorphous silica and largely crystalline hafnia", "design": {"dopant": "Lu", "codopant": "W", "share": 75}, "added_cations_1e14_per_cm2": {"Lu": 1.81, "W": 5.44}, "method": "Learned potentials made this structure. NEP89 quenched the two films, and PET-MAD relaxed them, and then, with every mass set to 25 u, melted the middle of the stack at 5000 K, held it at 3200 K for 4.5 ps, cooled it to 1400 K in 9 ps and then to 100 K, and relaxed it. r²SCAN at 500 eV (PAW, Γ point, dipole correction) then relaxed it for up to 12 steps, towards 0.12 eV/Å. Atoms tagged 0 stayed where the potentials put them, and those tagged 2 moved as one body. The undoped stacks' and crystalline oxides' values were calculated beforehand in the DFT code, with the same PAW files. A threshold shift is the vacuum step of a blank, which is the same stack with a layer of HfO₂, less this stack's.", "check_against_measurements": "This method missed its check: for six elements, differences between mean shifts were 0.32 V off, where 0.25 was allowed and predicting no change gives 0.44. That supports a large change's direction, and not its size. The other quantities are unchecked. No measured shift was compared for Lu. No measured shift was compared for W.", "limits": "There is no silicon channel, gate metal or fixed charge, and the layer was put at the interface by hand. The potentials have no explicit long-range electrostatics. PET-MAD's energies favour large dipoles more than r²SCAN's do, so it probably exaggerates differences between layers. The slab's free faces can set its gap. The melt's height is fixed by an assumed volume for each oxide, which the added thickness mostly repeats.", "note": "This is one small glass. Its step scatters from glass to glass by 0.6 to 1.2 V, depending on the layer, so only the mean of many is a prediction. A state's shares are as the DFT code divides it among the atoms, and another division would give other shares.", "zero_of_the_shifts": "The blank only adds HfO₂ to HfO₂, which should shift nothing, yet its vacuum step lies 0.26 ± 0.05 V from that of the stack with no layer, for an unknown cause. So the zero of these shifts is unsure by about that much, and those from the blank were mostly more negative than the measured ones. This layer's mean shift is negative from the blank and positive from the stack with no layer, so the calculation doesn't show which way it moves a threshold.", "threshold_shift_of_all_cells_V": {"mean": -0.038, "standard_error": 0.074, "cells": 126, "mean_from_the_stack_with_no_layer": 0.243}, "r2SCAN": {"vacuum_step_hafnia_less_silica_eV": -1.877, "slab_gap_eV": 2.233, "highest_filled_state_shares": {"O": 0.91, "Si": 0.03, "Hf": 0.0, "Lu": 0.06, "W": 0.0}, "lowest_empty_state_shares": {"O": 0.37, "Si": 0.0, "Hf": 0.07, "Lu": 0.0, "W": 0.55}, "threshold_shift_V": 0.494, "largest_force_left_eV_per_angstrom": 0.119, "dopants": {"Lu": {"effective_coordination_number": 4.81, "oxygen_bond_angstrom": 2.184, "share_of_its_oxygens_on_Si": 0.89, "share_of_its_oxygens_on_Hf": 0.0}, "W": {"effective_coordination_number": 4.47, "oxygen_bond_angstrom": 1.827, "share_of_its_oxygens_on_Si": 0.14, "share_of_its_oxygens_on_Hf": 0.72}}, "Si_O_Si_bridges": 41, "oxygens_on_one_Si": 14, "O_O_bonds": 0}, "structure_from_the_learned_potentials": {"cell_angstrom": [10.5, 10.5, 30.0], "elements": "O O O O O O O O Si O Si O O O Si O Si O O Si O Si O O Si Si Si O O O Si O O O Si O Si O O O Si O O O O O O O O Si Si Si Si O Si O O O O Si O O Si O Si O Si O O O Si Si Hf O O Hf Hf O O O O Hf O O O O O Hf O Hf O O O O Hf O O Hf O Hf O Hf O O O O O O Hf O O O O Hf Hf Hf O Hf O O Hf O O O Hf O Hf O O O Hf Hf O O Hf O Hf O O O Hf O Hf O O O O Lu O O W O O O O W O O O O O Lu W O O O W O O O O W W", "tags": "00101010110110110010100000011110010101010110100010100010111100111010101121212222121221211112112121121212221122221211212211212212212211211112121111111111111111111111111111111", "positions_angstrom": [[5.346, 7.885, 5.426], [6.791, 5.822, 5.826], [8.282, 10.311, 10.439], [0.037, 2.566, 6.642], [5.139, 5.515, 14.091], [3.437, 4.273, 8.06], [5.613, 3.346, 10.794], [1.665, 0.792, 5.673], [3.385, 8.271, 11.444], [5.914, 0.721, 10.098], [1.586, 2.216, 6.436], [7.397, 4.924, 9.97], [9.796, 7.487, 10.592], [2.336, 8.826, 7.172], [7.434, 0.765, 9.472], [1.778, 3.562, 9.812], [7.77, 0.373, 6.274], [4.191, 5.452, 5.802], [7.796, 3.406, 12.334], [1.474, 7.513, 7.648], [4.663, 1.507, 12.295], [8.383, 5.905, 6.096], [7.542, 0.557, 7.87], [5.347, 9.317, 7.622], [9.937, 8.491, 5.886], [5.214, 8.133, 8.736], [2.143, 9.734, 5.811], [0.243, 3.065, 11.761], [3.914, 7.077, 12.439], [4.01, 8.256, 9.92], [7.593, 0.84, 15.568], [5.153, 6.782, 7.821], [8.458, 3.424, 7.961], [0.923, 3.135, 14.293], [2.932, 2.97, 8.875], [3.684, 9.658, 12.255], [5.375, 6.476, 6.224], [8.705, 9.478, 12.876], [8.534, 5.994, 7.721], [1.768, 8.171, 11.437], [9.028, 3.075, 6.463], [7.125, 1.077, 14.071], [9.898, 4.608, 9.664], [8.937, 9.77, 5.975], [1.07, 5.624, 11.308], [9.098, 7.178, 5.349], [3.725, 9.862, 5.37], [1.899, 6.135, 6.868], [10.101, 1.052, 13.247], [8.52, 4.809, 8.831], [3.663, 6.322, 13.875], [2.922, 4.879, 6.63], [5.168, 9.394, 5.993], [10.449, 7.977, 7.34], [9.731, 10.044, 13.932], [0.84, 8.941, 5.106], [6.547, 8.111, 9.646], [2.102, 1.294, 12.75], [6.685, 10.273, 16.416], [0.794, 2.199, 13.015], [6.382, 10.398, 5.56], [2.355, 1.893, 7.822], [0.827, 7.109, 10.643], [3.741, 1.974, 9.802], [4.983, 1.87, 10.763], [8.192, 1.866, 5.766], [3.538, 0.579, 12.98], [2.261, 3.598, 5.838], [1.541, 7.093, 9.176], [8.988, 4.465, 5.611], [0.606, 4.226, 10.655], [7.206, 3.59, 10.882], [3.892, 2.416, 24.468], [1.681, 10.074, 19.04], [2.603, 4.169, 24.838], [2.945, 7.232, 17.04], [1.227, 4.168, 23.368], [0.105, 9.418, 23.072], [7.884, 5.911, 22.878], [7.879, 9.413, 22.877], [10.116, 0.518, 17.693], [3.889, 9.416, 24.469], [10.358, 6.03, 14.433], [5.358, 5.917, 23.071], [5.043, 7.666, 24.89], [3.098, 7.547, 19.241], [2.631, 9.416, 22.886], [8.459, 3.826, 17.326], [7.91, 2.156, 16.426], [7.641, 2.391, 20.587], [8.728, 2.942, 19.09], [7.849, 7.665, 24.83], [4.535, 5.992, 20.454], [0.956, 7.779, 17.445], [1.226, 7.669, 23.37], [0.951, 2.217, 19.39], [2.598, 0.666, 24.84], [0.117, 9.359, 16.57], [6.624, 6.842, 18.83], [3.895, 5.916, 24.466], [4.903, 8.11, 17.744], [6.478, 4.168, 23.363], [1.304, 0.574, 21.27], [10.29, 7.669, 24.894], [5.045, 4.167, 24.891], [2.601, 7.669, 24.842], [4.086, 5.428, 17.664], [1.653, 4.185, 21.314], [9.138, 9.416, 24.461], [2.635, 5.92, 22.885], [0.107, 2.419, 23.072], [5.354, 9.418, 23.073], [6.501, 4.33, 17.85], [9.139, 2.417, 24.462], [2.584, 9.46, 20.727], [6.951, 8.53, 17.24], [5.041, 0.668, 24.893], [2.441, 2.418, 20.738], [7.848, 0.669, 24.826], [10.288, 0.667, 24.89], [10.1, 7.136, 18.912], [9.941, 9.211, 19.655], [7.85, 4.17, 24.839], [6.509, 7.651, 21.146], [6.471, 0.668, 23.361], [7.881, 2.425, 22.878], [8.206, 9.339, 20.756], [0.11, 5.919, 23.077], [10.292, 4.166, 24.892], [4.296, 0.386, 17.876], [1.224, 0.668, 23.368], [9.139, 5.915, 24.464], [3.67, 3.485, 19.536], [8.785, 5.623, 18.794], [6.473, 7.668, 23.36], [4.595, 9.093, 20.455], [2.397, 5.978, 20.666], [9.027, 7.358, 20.747], [6.942, 9.508, 19.136], [2.633, 2.414, 22.886], [7.628, 5.976, 20.477], [5.355, 2.418, 23.073], [5.38, 0.424, 19.591], [6.947, 4.194, 21.178], [1.896, 5.627, 16.43], [2.446, 9.475, 16.464], [1.003, 5.877, 19.345], [8.126, 1.259, 12.278], [10.216, 4.187, 16.426], [8.97, 8.276, 17.294], [0.888, 4.867, 15.135], [6.012, 2.264, 19.313], [9.025, 10.43, 15.392], [3.761, 0.849, 20.686], [6.736, 7.467, 15.493], [3.285, 0.568, 16.38], [9.152, 0.78, 20.594], [3.845, 0.554, 14.599], [1.593, 7.742, 21.291], [1.931, 1.579, 16.574], [6.714, 0.56, 21.214], [8.01, 8.227, 11.141], [0.148, 0.587, 19.397], [4.376, 2.733, 16.773], [3.588, 7.32, 15.154], [7.744, 4.88, 15.338], [4.788, 3.825, 18.068], [7.537, 6.668, 12.877], [0.467, 9.26, 14.587], [7.892, 2.241, 10.121], [2.465, 5.257, 13.928], [6.861, 6.067, 14.39], [5.049, 7.499, 19.598]]}, "structure_after_r2SCAN": {"cell_angstrom": [10.5, 10.5, 30.0], "elements": "O O O O O O O O Si O Si O O O Si O Si O O Si O Si O O Si Si Si O O O Si O O O Si O Si O O O Si O O O O O O O O Si Si Si Si O Si O O O O Si O O Si O Si O Si O O O Si Si Hf O O Hf Hf O O O O Hf O O O O O Hf O Hf O O O O Hf O O Hf O Hf O Hf O O O O O O Hf O O O O Hf Hf Hf O Hf O O Hf O O O Hf O Hf O O O Hf Hf O O Hf O Hf O O O Hf O Hf O O O O Lu O O W O O O O W O O O O O Lu W O O O W O O O O W W", "tags": "00101010110110110010100000011110010101010110100010100010111100111010101121212222121221211112112121121212221122221211212211212212212211211112121111111111111111111111111111111", "positions_angstrom": [[5.346, 7.885, 5.426], [6.791, 5.822, 5.826], [8.09, 10.456, 10.511], [0.037, 2.566, 6.642], [5.483, 5.351, 13.851], [3.437, 4.273, 8.06], [5.516, 3.449, 10.752], [1.665, 0.792, 5.673], [3.498, 8.18, 11.4], [5.737, 0.94, 9.656], [1.586, 2.216, 6.436], [7.31, 4.99, 9.874], [9.902, 7.568, 10.56], [2.336, 8.826, 7.172], [7.334, 0.866, 9.426], [1.643, 3.627, 9.594], [7.77, 0.373, 6.274], [4.191, 5.452, 5.802], [7.733, 3.626, 12.303], [1.474, 7.513, 7.648], [4.998, 1.351, 12.151], [8.383, 5.905, 6.096], [7.542, 0.557, 7.87], [5.347, 9.317, 7.622], [9.937, 8.491, 5.886], [5.214, 8.133, 8.736], [2.143, 9.734, 5.811], [0.335, 2.973, 11.678], [4.142, 6.949, 12.265], [3.991, 8.244, 9.851], [7.94, 0.751, 15.434], [5.153, 6.782, 7.821], [8.458, 3.424, 7.961], [1.237, 3.02, 14.124], [2.932, 2.97, 8.875], [3.877, 9.536, 12.223], [5.375, 6.476, 6.224], [8.889, 9.442, 12.752], [8.534, 5.994, 7.721], [1.886, 8.087, 11.492], [9.028, 3.075, 6.463], [7.465, 1.168, 13.98], [9.79, 4.617, 9.787], [8.937, 9.77, 5.975], [1.089, 5.595, 11.298], [9.098, 7.178, 5.349], [3.725, 9.862, 5.37], [1.899, 6.135, 6.868], [10.411, 0.945, 13.067], [8.52, 4.809, 8.831], [4.008, 6.161, 13.688], [2.922, 4.879, 6.63], [5.168, 9.394, 5.993], [10.449, 7.977, 7.34], [10.004, 9.95, 13.723], [0.84, 8.941, 5.106], [6.536, 8.143, 9.658], [2.409, 1.254, 12.55], [7.026, 10.1, 16.149], [1.073, 2.099, 12.847], [6.382, 10.398, 5.56], [2.355, 1.893, 7.822], [0.904, 7.1, 10.649], [3.529, 2.076, 10.041], [4.977, 1.941, 10.658], [8.192, 1.866, 5.766], [3.819, 0.502, 12.833], [2.261, 3.598, 5.838], [1.585, 7.088, 9.174], [8.988, 4.465, 5.611], [0.602, 4.224, 10.613], [7.1, 3.721, 10.853], [4.28, 2.293, 24.191], [2.07, 9.985, 18.763], [2.99, 4.046, 24.561], [3.309, 7.108, 16.826], [1.614, 4.045, 23.092], [0.492, 9.295, 22.795], [8.272, 5.788, 22.601], [8.266, 9.29, 22.6], [10.481, 0.387, 17.441], [4.276, 9.293, 24.192], [10.776, 5.954, 14.388], [5.745, 5.794, 22.794], [5.43, 7.543, 24.613], [3.469, 7.502, 19.014], [3.018, 9.293, 22.609], [8.872, 3.714, 17.144], [8.27, 1.99, 16.39], [8.026, 2.278, 20.341], [9.178, 2.851, 18.918], [8.236, 7.542, 24.553], [4.913, 5.932, 20.221], [1.327, 7.651, 17.178], [1.613, 7.546, 23.093], [1.358, 2.1, 19.1], [2.985, 0.543, 24.563], [0.451, 9.215, 16.302], [7.006, 6.734, 18.563], [4.282, 5.793, 24.189], [5.267, 8.053, 17.509], [6.865, 4.044, 23.086], [1.678, 0.452, 21.002], [10.677, 7.546, 24.617], [5.432, 4.044, 24.614], [2.988, 7.546, 24.565], [4.532, 5.435, 17.551], [2.005, 4.068, 21.041], [9.525, 9.293, 24.184], [3.022, 5.797, 22.608], [0.494, 2.295, 22.795], [5.741, 9.295, 22.796], [6.923, 4.25, 17.699], [9.526, 2.294, 24.185], [2.964, 9.332, 20.44], [7.319, 8.356, 16.95], [5.428, 0.544, 24.616], [2.817, 2.309, 20.471], [8.235, 0.546, 24.549], [10.675, 0.544, 24.613], [10.501, 7.028, 18.662], [10.344, 9.096, 19.403], [8.238, 4.046, 24.562], [6.903, 7.546, 20.87], [6.858, 0.545, 23.084], [8.268, 2.302, 22.601], [8.581, 9.216, 20.475], [0.497, 5.796, 22.8], [10.679, 4.043, 24.615], [4.689, 0.336, 17.598], [1.611, 0.545, 23.091], [9.526, 5.792, 24.187], [4.083, 3.425, 19.369], [9.19, 5.508, 18.536], [6.86, 7.545, 23.083], [4.992, 8.996, 20.214], [2.778, 5.85, 20.395], [9.397, 7.244, 20.477], [7.323, 9.381, 18.856], [3.02, 2.291, 22.61], [8.018, 5.854, 20.191], [5.742, 2.295, 22.796], [5.773, 0.317, 19.313], [7.328, 4.083, 20.917], [2.356, 5.436, 16.287], [2.742, 9.395, 16.204], [1.413, 5.758, 19.056], [8.404, 1.472, 12.19], [10.642, 4.026, 16.292], [9.334, 8.133, 17.043], [1.292, 4.734, 15.004], [6.406, 2.16, 19.073], [9.37, 10.368, 15.202], [4.124, 0.733, 20.36], [7.091, 7.15, 15.3], [3.585, 0.478, 16.18], [9.53, 0.651, 20.337], [4.17, 0.524, 14.429], [1.952, 7.612, 21.015], [2.283, 1.549, 16.383], [7.094, 0.432, 20.942], [8.081, 8.275, 11.086], [0.525, 0.487, 19.134], [4.744, 2.779, 16.572], [3.956, 7.175, 14.955], [8.176, 4.641, 15.11], [5.197, 3.791, 17.898], [7.894, 6.573, 12.707], [0.739, 9.117, 14.324], [7.782, 2.335, 10.15], [2.831, 5.073, 13.759], [7.242, 5.789, 14.141], [5.438, 7.414, 19.338]]}, "run_times": ["melt and quench of 2 cells with the learned potential PET-MAD, 64 runs (173 atoms): 2,756 to 6,761 s each on 4 vCPUs (AMD EPYC, Intel Xeon).", "r²SCAN relaxation, 127 runs (173 atoms): 136 to 1,190 s each on 16 vCPUs (AMD EPYC, Intel Xeon).", "HSE06 single point, 4 runs (173 atoms): 491 to 932 s each on 16 vCPUs (AMD EPYC, Intel Xeon)."]}